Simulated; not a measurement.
{"formula": "NaLiCu2Cl4", "space_group": "I-42m", "property": "effective masses", "method": {"name": "r²SCAN without spin–orbit coupling or phonons, as the bare bands' conductivity masses, averaged over each edge's carriers at 300 K", "program": "The DFT code and BoltzTraP2 26.3.1"}, "notes": ["A carrier's mass is the harmonic mean over directions.", "The distance to the next band is the least at one k-point, among the states within 0.1 eV of the edge.", "Spin–orbit coupling splits a degenerate valence top, and can make the holes' density-of-states mass lighter.", "The remaining notes are on the crystal's structure and ground state.", "r²SCAN binds monovalent Cu in halides too weakly against divalent Cu and the metal, by 0.3 to 0.5 eV for each Cu atom in our tests against measurement. So it makes the real CuCl, CuBr and CuI unstable, and halides with less Cu too stable.", "r²SCAN puts Cu's and Ag's filled d levels too high, so such a compound's gap is typically 1 to 2 eV too narrow, and can close."], "caution": "Some of these results are doubtful; see the notes after them.", "structure": {"cell": {"a": 5.65, "c": 10.771}, "sites": [["Na", "2a", 0, 0, 0], ["Li", "2b", 0, 0, 0.5], ["Cu", "4d", 0, 0.5, 0.25], ["Cl", "8i", 0.2281, 0.2281, 0.3621]], "relaxed_in": "r²SCAN", "starting_structure": "a calculated one from the Alexandria database"}, "values": {"electron_mass_mₑ": 0.41, "electron_masses_by_direction_mₑ": {"in the ab plane": 0.4, "along c": 0.43}, "electron_density_of_states_mass_mₑ": 0.4, "effective_density_of_conduction_states_at_300_K_per_cm3": 6.4e+18, "conduction_bottom_at": "Γ", "distance_to_the_next_conduction_band_eV": 1.85, "hole_mass_mₑ": 4.8, "hole_masses_by_direction_mₑ": {"in the ab plane": 3.5, "along c": 24}, "hole_density_of_states_mass_mₑ": 11, "effective_density_of_valence_states_at_300_K_per_cm3": 9.5e+20, "valence_top_at": "Γ", "distance_to_the_next_valence_band_eV": 0.0}, "ground_state": {"method": "r²SCAN", "program": "dft", "energy_above_hull_meV_per_atom": 65, "magnetic_order": "none"}, "notes_on_the_results": {"notes": ["Two bands meet at the valence top, to within 5 meV.", "The gap of these bands, 2.06 eV, is well under HSE06's with spin–orbit coupling, 3.43, so their edges may be other states than the real ones, or have other shapes."], "on_the_method": {"known_error": "We have no test on bands as narrow as its holes', whose masses depend strongly on the functional, and whose real carriers often hop as small polarons."}}, "run_times": {"this_property": ["r²SCAN single point with band energies, 3 runs (8 atoms, 75 k-points): from 8 s (bands at 1 k-point) to 13 s (bands at 38 k-points) on 4 vCPUs (Intel Xeon), summing to 33 s.", "r²SCAN single point with band energies, 4 runs (8 atoms, 75 k-points): from 7 s (bands at 196 k-points) to 18 s (bands at 320 k-points) on 16 vCPUs, summing to 51 s.", "BoltzTraP2, band interpolation and Boltzmann transport (8 atoms, 6 bands, 498 irreducible k-points): 14 s on 4 vCPUs (AMD EPYC).", "Together these used 17 vCPU-minutes."]}}